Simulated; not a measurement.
{"formula": "InSiTe3", "space_group": "C2/m", "property": "point defect", "of": {"defect": "Te vacancy", "site": ["Te", "4i", 0.2461, 0, 0.2591]}, "method": {"name": "HSE06 supercell at one k-point, with the atoms held where r²SCAN+rVV10 left them after a search in PBEsol, and corrected for its size", "program": "VASP 6.6.1, with our DFT code for the band gap and the permittivities, and pydefect 0.10.1 for the correction", "known_error": "Seven anion vacancies' levels were 0.5 eV from measured ones on average."}, "notes": ["Charges from +2 to −2 were calculated, in a supercell of 50 atoms whose images lie 11.9 Å apart. There, at one mean-value k-point, away from Γ, VASP relaxed 16 defect structures with PBEsol, and then, with r²SCAN+rVV10, the best at each charge that the defect held. A relaxation stops, often at its first step in the second functional, once it is predicted to gain under 4 meV more in the first or 8 meV in the second, and that gain is counted. One that runs out of steps may have up to 50 meV left. The size correction (after Kumagai and Oba) uses a static permittivity of 8 to 20 by axis. Of two sites it is on the one that is lowest at a charge of 0, by 0.00 eV in PBEsol. Its other charges were started only there, and on another site its levels may differ.", "The remaining notes are on the crystal's structure and ground state.", "Without spin–orbit coupling, a narrow gap in r²SCAN+rVV10 of a compound of Sb, Te, Hg or Tl can be too wide as well as too narrow.", "With spin–orbit coupling a gap in r²SCAN+rVV10 is usually too narrow, so it needn't be nearer the real one than the gap without."], "structure": {"cell": {"a": 7.067, "b": 12.245, "c": 7.675, "beta": 107.58}, "sites": [["In", "4g", 0, 0.1669, 0], ["Si", "4i", 0.4477, 0, 0.8418], ["Te", "4i", 0.2461, 0, 0.2591], ["Te", "8j", 0.2449, 0.1696, 0.7413]], "relaxed_in": "r²SCAN+rVV10", "starting_structure": "a calculated one from the Alexandria database"}, "values": {"host_band_gap_eV": 1.1, "stable_charges": [2, 0], "further_charges_may_be_stable": true, "transition_levels": [{"charges": "+2/0", "above_valence_band_eV": 0.39, "below_conduction_band_eV": 0.71}]}, "ground_state": {"method": "r²SCAN+rVV10", "program": "our DFT code", "energy_above_hull_meV_per_atom": 0, "magnetic_order": "none"}, "notes_on_the_results": {"notes": ["VASP then ran HSE06 on three of the defect's structures and on the perfect cell, with the atoms held. Those are the states that were stable in r²SCAN or might become so, and the hybrid hasn't tested any other charge. The valence-band top is the perfect cell's highest level, moved by r²SCAN's step from its k-point to the true top, and the gap of 1.1 eV is HSE06's by our DFT code. These values leave out spin–orbit coupling, which narrows the ground state's gap by 0.14 eV.", "As the Fermi level rises through the gap, the defect's charge goes from +2 to 0. (+2/0) lies 0.39 eV above the valence-band top and 0.71 eV below the conduction-band bottom. It takes more than one electron at once, but there the charge +1 lies 0.04 eV higher, so near that a negative U isn't shown. No negative state was found to be stable in the gap.", "Counting from the valence-band top, the study from r²SCAN+rVV10's energies, in the same gap, has (+2/+1) at 0.30 eV; (+1/0) at 0.31 eV.", "At a charge of 0, its nearest Si (at first 2.51 Å away) moves about 0.45 Å inwards, and its 2 nearest In (at first 3.01 Å away) move about 0.3 Å outwards. At a charge of +2, its nearest Si (at first 2.51 Å away) moves about 0.6 Å outwards, and its 2 nearest In (at first 3.01 Å away) move about 0.35 Å outwards."]}, "run_times": {"this_property": ["Our DFT code, r²SCAN single point, 2 runs (10 atoms): 6 s (30 k-points) and 16 s (135 k-points) on 4 vCPUs (AMD EPYC).", "Our DFT code, r²SCAN single point with band energies (10 atoms, 80 k-points, bands at 131 k-points): 10 s on 16 vCPUs (AMD EPYC).", "Our DFT code, r²SCAN single point with band energies, 2 runs (10 atoms, 80 k-points): 12 s (bands at 35 k-points) and 12 s (bands at 30 k-points) on 4 vCPUs (AMD EPYC).", "Our DFT code, HSE06 single point with band energies (10 atoms, 48 k-points, bands at 5 k-points): 2.3 min on 16 vCPUs (AMD EPYC).", "Our DFT code, r²SCAN single point with band energies (10 atoms, 4×4×4 k-mesh, bands at 4 k-points): 12 s on 4 vCPUs (AMD EPYC).", "Our DFT code, r²SCAN DFPT Γ-point phonons, permittivity and Born charges with their ground state (10 atoms, 80 k-points, 7×7×7 k-mesh for the density and further k-points of its own for the field's response): 2.3 min on 16 vCPUs (AMD EPYC).", "pydefect, finite-size charge corrections, 17 runs: 2 to 3 s each on 4 vCPUs, summing to 44 s.", "Its runs, timed or not, include those on the perfect crystal, and the semilocal search for the defect's structures."]}}